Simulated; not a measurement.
{"material": "amorphous SiO₂/largely crystalline HfO₂ with an oxide layer of 50% Dy and 50% Sm", "family": "dipole layers between amorphous silica and largely crystalline hafnia", "design": {"dopant": "Dy", "codopant": "Sm", "share": 50}, "added_cations_1e14_per_cm2": {"Dy": 3.63, "Sm": 3.63}, "method": "Learned potentials made this structure. NEP89 quenched the two films, and PET-MAD relaxed them, and then, with every mass set to 25 u, melted the middle of the stack at 5000 K, held it at 3200 K for 4.5 ps, cooled it to 1400 K in 9 ps and then to 100 K, and relaxed it. r²SCAN in our DFT code at 500 eV (PAW, Γ point, dipole correction) then relaxed it for up to 12 steps, towards 0.12 eV/Å. Atoms tagged 0 stayed where the potentials put them, and those tagged 2 moved as one body. The undoped stacks' and crystalline oxides' values were calculated beforehand in our DFT code, with the same PAW files. A threshold shift is the vacuum step of a blank, which is the same stack with a layer of HfO₂, less this stack's. The learned potential is poor for open 4f shells, so it melted Y in place of Dy, and only the DFT relaxation tells the two apart. There Dy is trivalent, with its 4f electrons held in the core, so their levels are left out of the gap. The learned potential is poor for open 4f shells, so it melted Y in place of Sm, and only the DFT relaxation tells the two apart. There Sm is trivalent, with its 4f electrons held in the core, so their levels are left out of the gap.", "check_against_measurements": "This method missed its check: for six elements, differences between mean shifts were 0.32 V off, where 0.25 was allowed and predicting no change gives 0.44. That supports a large change's direction, and not its size. The other quantities are unchecked. Measured with Dy alone, in other stacks: about −0.25 V from a 1 nm cap, of which an unknown share reached the interface (Van Elshocht et al., Journal of Vacuum Science and Technology B 27, 209, 2009). No measured shift was compared for Sm.", "limits": "There is no silicon channel, gate metal or fixed charge, and the layer was put at the interface by hand. The potentials have no explicit long-range electrostatics. PET-MAD's energies favour large dipoles more than r²SCAN's do, so it probably exaggerates differences between layers. The slab's free faces can set its gap. The melt's height is fixed by an assumed volume for each oxide, which the added thickness mostly repeats.", "note": "This is one small glass. Its step scatters from glass to glass by 0.6 to 1.2 V, depending on the layer, so only the mean of many is a prediction. A state's shares are as our DFT code divides it among the atoms, and another division would give other shares.", "caution": "Some of these results are doubtful; see the notes after them.", "zero_of_the_shifts": "The blank only adds HfO₂ to HfO₂, which should shift nothing, yet its vacuum step lies 0.26 ± 0.05 V from that of the stack with no layer, for an unknown cause. So the zero of these shifts is unsure by about that much, and those from the blank were mostly more negative than the measured ones.", "threshold_shift_of_all_cells_V": {"mean": -0.524, "standard_error": 0.077, "cells": 128, "mean_from_the_stack_with_no_layer": -0.259}, "r2SCAN": {"vacuum_step_hafnia_less_silica_eV": -0.819, "slab_gap_eV": 4.394, "highest_filled_state_shares": {"O": 0.95, "Si": 0.01, "Hf": 0.01, "Dy": 0.01, "Sm": 0.01}, "lowest_empty_state_shares": {"O": 0.4, "Si": 0.0, "Hf": 0.6, "Dy": 0.0, "Sm": 0.0}, "threshold_shift_V": -1.104, "largest_force_left_eV_per_angstrom": 0.074, "dopants": {"Dy": {"effective_coordination_number": 5.55, "oxygen_bond_angstrom": 2.272, "share_of_its_oxygens_on_Si": 0.35, "share_of_its_oxygens_on_Hf": 0.65}, "Sm": {"effective_coordination_number": 4.99, "oxygen_bond_angstrom": 2.306, "share_of_its_oxygens_on_Si": 0.55, "share_of_its_oxygens_on_Hf": 0.45}}, "Si_O_Si_bridges": 41, "oxygens_on_one_Si": 14, "O_O_bonds": 0}, "structure_from_the_learned_potentials": {"cell_angstrom": [10.5, 10.5, 29.0], "elements": "O O O O O Si O Si O O O O Si O Si O Si O Si O O O O Si O Si Si Si O Si O O O Si O Si Si O Si Si O O Si O O Si O Si O O O O O O O Si Si O O O O Si O O O O O O Si O O Si O O O O Hf O Hf Hf Hf Hf O O O O O O O Hf O O O O O O Hf O Hf Hf O O O O O O Hf O O O O Hf O Hf O O O Hf O Hf O O O O Hf O O O O O Hf Hf Hf O O Hf Hf O O Hf O Hf Hf Hf Dy O O Sm Sm Sm O O O O O O Dy Dy O Sm Dy O O O", "tags": "11101000101010011001111111101001000111111101001000110011101000000100001011211122222121222121112122121111212211212121222222112212221211111211211211111111111111111111", "positions_angstrom": [[3.713, 2.021, 9.822], [2.425, 7.544, 9.62], [7.85, 5.612, 12.309], [7.817, 4.798, 7.878], [10.467, 6.364, 13.608], [1.522, 1.25, 6.128], [5.402, 3.393, 7.622], [4.64, 0.647, 6.259], [6.154, 7.703, 11.644], [2.52, 8.545, 5.308], [4.235, 4.508, 9.707], [1.077, 5.396, 6.608], [4.372, 0.642, 9.326], [9.558, 6.74, 7.84], [8.636, 4.002, 6.722], [9.58, 1.314, 9.636], [1.833, 6.863, 10.973], [3.071, 0.876, 6.014], [10.462, 2.067, 8.481], [2.9, 4.62, 14.416], [2.946, 6.966, 12.121], [7.821, 6.756, 9.861], [7.872, 1.296, 11.573], [10.171, 7.769, 12.791], [9.932, 3.241, 11.616], [3.236, 3.264, 13.655], [6.244, 1.251, 11.524], [1.106, 8.886, 6.025], [7.908, 5.394, 17.977], [4.436, 5.568, 5.626], [0.708, 10.421, 5.565], [0.863, 3.058, 9.47], [4.964, 9.688, 5.625], [10.241, 6.297, 6.42], [1.336, 2.779, 5.522], [5.76, 1.508, 14.398], [7.918, 4.435, 16.607], [5.746, 0.559, 12.94], [4.247, 3.251, 10.75], [9.457, 1.653, 11.259], [7.136, 3.157, 17.231], [9.55, 4.912, 9.728], [2.011, 4.146, 6.154], [10.191, 0.753, 12.368], [1.316, 8.785, 7.652], [4.153, 4.334, 8.106], [3.375, 3.574, 12.032], [5.995, 3.208, 6.097], [0.04, 7.7, 5.642], [4.352, 5.691, 7.247], [0.559, 7.758, 11.425], [7.323, 1.895, 14.421], [7.597, 3.036, 5.992], [9.241, 5.176, 5.753], [3.174, 10.052, 9.387], [0.246, 4.173, 10.443], [7.558, 6.99, 11.499], [9.753, 3.099, 7.463], [8.666, 8.051, 12.237], [5.626, 4.54, 5.232], [3.855, 8.33, 7.547], [4.02, 8.399, 5.917], [4.667, 7.1, 5.181], [5.421, 1.825, 5.493], [1.115, 1.322, 7.673], [5.567, 0.263, 10.398], [2.792, 3.655, 7.508], [5.012, 0.698, 7.843], [2.661, 8.774, 8.569], [3.067, 4.83, 5.112], [5.735, 2.762, 11.247], [8.626, 5.834, 8.808], [9.25, 3.801, 15.954], [5.803, 3.175, 19.691], [2.221, 2.083, 23.886], [2.197, 2.994, 20.098], [5.421, 7.07, 18.714], [5.702, 0.488, 20.143], [7.47, 8.48, 23.459], [2.219, 5.894, 22.364], [0.47, 8.481, 23.462], [0.47, 3.23, 23.461], [7.471, 7.007, 22.071], [9.203, 0.418, 20.259], [0.47, 9.732, 21.877], [5.731, 8.527, 20.043], [0.471, 1.759, 22.072], [5.721, 7.335, 23.885], [0.471, 4.482, 21.879], [7.373, 7.53, 16.145], [9.218, 9.774, 23.833], [4.696, 2.697, 14.138], [5.437, 7.651, 16.769], [2.14, 7.465, 16.371], [9.219, 2.083, 23.885], [0.715, 2.848, 18.031], [3.971, 8.48, 23.462], [7.469, 1.758, 22.071], [4.098, 9.751, 19.822], [5.719, 5.894, 22.363], [3.562, 8.051, 18.864], [9.355, 7.59, 16.66], [5.805, 5.675, 20.171], [2.195, 0.209, 20.193], [2.22, 7.334, 23.888], [7.466, 5.529, 15.439], [5.719, 0.645, 22.361], [9.22, 7.333, 23.887], [9.165, 8.449, 19.985], [0.738, 8.107, 18.648], [3.968, 4.48, 21.88], [2.177, 6.64, 18.234], [7.47, 9.731, 21.875], [1.474, 0.304, 13.549], [3.968, 9.73, 21.878], [2.769, 10.155, 12.375], [2.218, 9.775, 23.836], [2.219, 0.645, 22.362], [0.47, 7.008, 22.072], [9.22, 0.645, 22.36], [5.72, 2.084, 23.886], [5.719, 4.526, 23.838], [5.292, 0.647, 15.686], [9.197, 5.622, 20.248], [7.47, 3.23, 23.462], [3.97, 1.758, 22.072], [2.208, 5.6, 20.158], [3.97, 7.006, 22.075], [7.468, 4.481, 21.878], [2.217, 4.525, 23.838], [7.497, 4.231, 19.762], [9.22, 5.894, 22.363], [0.266, 9.737, 19.814], [2.116, 10.178, 15.353], [0.414, 5.559, 18.226], [2.204, 1.661, 18.558], [3.962, 4.157, 19.686], [9.219, 4.523, 23.835], [0.553, 0.239, 18.065], [7.488, 9.666, 19.675], [5.72, 9.776, 23.835], [0.426, 4.127, 19.672], [9.366, 6.961, 18.632], [3.97, 3.229, 23.463], [4.012, 9.298, 16.053], [3.979, 5.575, 18.215], [9.104, 3.128, 19.477], [4.414, 8.711, 12.316], [9.311, 1.79, 17.352], [8.486, 10.494, 13.95], [7.408, 7.886, 18.315], [9.722, 0.444, 15.62], [4.055, 8.108, 14.292], [0.098, 8.976, 13.825], [7.558, 0.379, 18.093], [3.813, 0.191, 18.054], [8.984, 4.714, 13.794], [5.681, 1.64, 17.949], [2.054, 2.177, 13.789], [2.43, 6.628, 14.296], [0.423, 9.189, 16.33], [7.396, 8.898, 14.853], [3.761, 2.829, 18.105], [1.327, 5.289, 10.876]]}, "structure_after_r2SCAN": {"cell_angstrom": [10.5, 10.5, 29.0], "elements": "O O O O O Si O Si O O O O Si O Si O Si O Si O O O O Si O Si Si Si O Si O O O Si O Si Si O Si Si O O Si O O Si O Si O O O O O O O Si Si O O O O Si O O O O O O Si O O Si O O O O Hf O Hf Hf Hf Hf O O O O O O O Hf O O O O O O Hf O Hf Hf O O O O O O Hf O O O O Hf O Hf O O O Hf O Hf O O O O Hf O O O O O Hf Hf Hf O O Hf Hf O O Hf O Hf Hf Hf Dy O O Sm Sm Sm O O O O O O Dy Dy O Sm Dy O O O", "tags": "11101000101010011001111111101001000111111101001000110011101000000100001011211122222121222121112122121111212211212121222222112212221211111211211211111111111111111111", "positions_angstrom": [[3.676, 2.032, 9.79], [2.414, 7.514, 9.56], [7.678, 5.629, 12.196], [7.817, 4.798, 7.878], [10.301, 6.228, 13.412], [1.522, 1.25, 6.128], [5.402, 3.393, 7.622], [4.64, 0.647, 6.259], [6.106, 7.793, 11.478], [2.52, 8.545, 5.308], [4.206, 4.518, 9.706], [1.077, 5.396, 6.608], [4.344, 0.658, 9.307], [9.558, 6.74, 7.84], [8.636, 4.002, 6.722], [9.535, 1.302, 9.575], [1.773, 6.818, 10.879], [3.071, 0.876, 6.014], [10.462, 2.067, 8.481], [2.916, 4.585, 14.437], [2.858, 6.968, 12.03], [7.807, 6.789, 9.796], [7.826, 1.308, 11.493], [10.101, 7.675, 12.657], [9.859, 3.22, 11.582], [3.184, 3.239, 13.644], [6.202, 1.275, 11.477], [1.106, 8.886, 6.025], [7.757, 5.392, 17.771], [4.436, 5.568, 5.626], [0.708, 10.421, 5.565], [0.851, 3.028, 9.485], [4.964, 9.688, 5.625], [10.241, 6.297, 6.42], [1.336, 2.779, 5.522], [5.74, 1.509, 14.336], [7.751, 4.425, 16.414], [5.737, 0.552, 12.882], [4.188, 3.257, 10.741], [9.413, 1.632, 11.188], [6.968, 3.144, 17.009], [9.537, 4.912, 9.736], [2.011, 4.146, 6.154], [10.159, 0.698, 12.236], [1.316, 8.785, 7.652], [4.153, 4.334, 8.106], [3.289, 3.537, 12.012], [5.995, 3.208, 6.097], [0.04, 7.7, 5.642], [4.352, 5.691, 7.247], [0.44, 7.653, 11.259], [7.302, 1.903, 14.324], [7.597, 3.036, 5.992], [9.241, 5.176, 5.753], [3.168, 10.046, 9.393], [0.222, 4.148, 10.439], [7.472, 7.02, 11.407], [9.753, 3.099, 7.463], [8.593, 8.063, 12.161], [5.626, 4.54, 5.232], [3.855, 8.33, 7.547], [4.02, 8.399, 5.917], [4.667, 7.1, 5.181], [5.421, 1.825, 5.493], [1.115, 1.322, 7.673], [5.54, 0.28, 10.362], [2.792, 3.655, 7.508], [5.012, 0.698, 7.843], [2.661, 8.774, 8.569], [3.067, 4.83, 5.112], [5.684, 2.78, 11.224], [8.626, 5.834, 8.808], [9.113, 3.835, 15.774], [5.673, 3.19, 19.503], [2.076, 2.091, 23.696], [2.052, 2.999, 19.912], [5.268, 7.072, 18.562], [5.562, 0.507, 19.949], [7.326, 8.488, 23.268], [2.074, 5.902, 22.173], [0.325, 8.49, 23.271], [0.326, 3.238, 23.271], [7.326, 7.015, 21.88], [9.063, 0.432, 20.062], [0.325, 9.74, 21.686], [5.59, 8.55, 19.858], [0.326, 1.767, 21.881], [5.576, 7.343, 23.695], [0.326, 4.49, 21.688], [7.217, 7.458, 15.994], [9.073, 9.782, 23.642], [4.663, 2.67, 14.054], [5.286, 7.586, 16.616], [2.047, 7.513, 16.287], [9.074, 2.091, 23.694], [0.586, 2.866, 17.84], [3.826, 8.488, 23.272], [7.324, 1.766, 21.88], [3.953, 9.769, 19.644], [5.575, 5.902, 22.173], [3.411, 8.05, 18.751], [9.212, 7.584, 16.476], [5.666, 5.68, 19.997], [2.05, 0.234, 20.005], [2.075, 7.342, 23.697], [7.291, 5.488, 15.23], [5.574, 0.653, 22.17], [9.075, 7.341, 23.696], [9.027, 8.466, 19.795], [0.589, 8.109, 18.488], [3.823, 4.488, 21.69], [2.039, 6.644, 18.114], [7.325, 9.739, 21.685], [1.365, 0.338, 13.518], [3.823, 9.738, 21.687], [2.662, 10.315, 12.288], [2.073, 9.783, 23.645], [2.074, 0.653, 22.171], [0.326, 7.016, 21.882], [9.075, 0.654, 22.17], [5.575, 2.092, 23.695], [5.574, 4.534, 23.647], [5.251, 0.634, 15.595], [9.052, 5.64, 20.054], [7.325, 3.238, 23.271], [3.825, 1.766, 21.882], [2.06, 5.604, 19.993], [3.825, 7.015, 21.884], [7.323, 4.489, 21.688], [2.072, 4.533, 23.648], [7.359, 4.249, 19.586], [9.075, 5.902, 22.172], [0.119, 9.763, 19.63], [2.047, 10.155, 15.269], [0.281, 5.562, 18.041], [2.067, 1.678, 18.36], [3.824, 4.15, 19.508], [9.075, 4.532, 23.644], [0.429, 0.23, 17.865], [7.349, 9.654, 19.489], [5.576, 9.784, 23.644], [0.277, 4.127, 19.481], [9.23, 6.972, 18.45], [3.825, 3.238, 23.272], [3.939, 9.3, 15.947], [3.828, 5.576, 18.057], [8.958, 3.149, 19.306], [4.296, 8.778, 12.167], [9.167, 1.771, 17.075], [8.352, 10.338, 13.706], [7.265, 7.873, 18.147], [9.721, 0.37, 15.323], [3.936, 8.146, 14.174], [0.117, 8.826, 13.694], [7.415, 0.338, 17.898], [3.686, 0.198, 17.882], [8.81, 4.611, 13.612], [5.548, 1.628, 17.816], [1.966, 2.199, 13.817], [2.296, 6.601, 14.224], [0.35, 9.14, 16.212], [7.159, 8.812, 14.705], [3.63, 2.836, 17.93], [1.345, 5.23, 10.812]]}, "notes_on_the_results": {"known_limit": "Where our DFT code holds a lanthanide's 4f shell in the core, it uses pslibrary's PAW files with an added f projector. That projector was set by agreement with VASP, so a repeat in VASP isn't wholly independent. "}, "run_times": ["melt and quench of 2 cells with the learned potential PET-MAD, 64 runs (164 atoms): 3,714 to 6,602 s each on 4 vCPUs (AMD EPYC).", "r²SCAN relaxation in our DFT code, 128 runs (164 atoms): 125 to 1,239 s each on 16 vCPUs (AMD EPYC, Intel Xeon).", "HSE06 single point in our DFT code, 4 runs (164 atoms): 522 to 854 s each on 16 vCPUs (AMD EPYC, Intel Xeon)."]}